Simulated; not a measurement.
{"formula": "RbCuMgCl6", "space_group": "C2", "property": "band gap", "method": {"name": "HSE06, without phonons or spin–orbit coupling, but for the values that name the coupling", "program": "dft", "known_error": "In our one test on a compound with trivalent Cu, Ag or Au, the mixed-valent AgO, HSE06's gap was a few tenths of an eV narrower than the measured one, though it often overstates other metals' gaps between d levels."}, "notes": ["If this gap lies between the filled and the empty d levels of Cu, HSE06 may overstate it, since in pyrite it sets such levels over 1 eV farther apart than GW does (Zhang and Jiang, 2021, Front. Chem. 9, 747972).", "HSE06's band edges were sought on its k-mesh, at points where the ground state's bands lie at or near their edges, and where its own levels pointed to a narrower gap. So a place that symmetry doesn't fix is usually taken from those bands, and is only rough.", "Coordinates of k are in the reciprocal axes of the conventional cell."], "values": {"band_gap_eV": 1.38, "gap_type": "indirect", "valence_top_at": "zone-boundary point k = (0, 0, 0.5)", "conduction_bottom_at": "near k = (0.01, 0.56, 0.49)", "least_direct_gap_eV": 1.53, "least_direct_gap_at": "near k = (0.01, 0.53, 0.5)", "band_gap_with_spin_orbit_eV": 1.37}, "structure": {"cell": {"a": 6.757, "b": 9.97, "c": 7.338, "beta": 97.36}, "sites": [["Rb", "2a", 0, 0, 0], ["Cu", "2b", 0, 0.7106, 0.5], ["Mg", "2b", 0, 0.3489, 0.5], ["Cl", "4c", 0.1295, 0.5531, 0.6851], ["Cl", "4c", 0.1881, 0.2293, 0.7429], ["Cl", "4c", 0.1832, 0.8619, 0.66]], "relaxed_in": "r²SCAN+rVV10", "starting_structure": "a calculated one from the Alexandria database"}, "ground_state": {"method": "r²SCAN+rVV10", "program": "dft", "energy_above_hull_meV_per_atom": 87, "band_gap_eV": 0.6, "magnetic_order": "none"}, "notes_on_the_results": {"notes": ["The gap with spin–orbit coupling is HSE06's, less the 0.01 eV that the coupling takes from the gap in r²SCAN on this structure.", "In hindsight, the test on AgO probably shows no error of HSE06's."]}, "run_times": {"this_property": ["HSE06 single point with band energies (9 atoms, 63 k-points, bands at 9 k-points): 14 s on 16 vCPUs (AMD EPYC).", "r²SCAN single point, 2 runs (9 atoms): 17 s (45 k-points) and 35 s (180 k-points) on 4 vCPUs (Intel Xeon).", "r²SCAN single point with band energies (9 atoms, 100 k-points, bands at 159 k-points): 15 s on 16 vCPUs (Intel Xeon).", "r²SCAN single point with band energies, 2 runs (9 atoms, 100 k-points): 31 s (bands at 30 k-points) and 38 s (bands at 41 k-points) on 4 vCPUs (Intel Xeon).", "r²SCAN+SOC single point with band energies (9 atoms, 63 k-points, with a search for the band edges over many further k-points): 35 s on 16 vCPUs (Intel Xeon).", "Together these used 25 vCPU-minutes.", "Of these, the runs added for a study of the band edges with spin–orbit coupling (methods run: r²SCAN, r²SCAN+SOC) used 21 vCPU-minutes.", "A calculation may also rest on runs that weren't added for it."]}}